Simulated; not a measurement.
{"property": "hyperfine couplings of a paramagnetic defect, as ESR and ENDOR would see them", "host": "zinc-blende InP", "formula": "InP", "defect": "Pd on a site of In", "symbol": "Pd_In", "charge": 0, "spin_S": "3/2", "method": "Every coupling is calculated by DFT, and not measured, in the plane-wave PAW program VASP 6.6.1 (a patched build), with the tensors as in Szász, Hornos, Marsman and Gali (Phys. Rev. B 88, 075202). Each is under its method's name: the screened hybrid HSE06; DD-PBE0, an unscreened hybrid with a share of 1/ε∞ = 0.103 of exact exchange (with ε∞ from r²SCAN in our DFT code); the meta-GGA r²SCAN; or the GGA PBEsol. With less exact exchange a trapped carrier tends to spread further. The cell has 216 sites, on r²SCAN's lattice from our DFT code, with one mean-value k-point, a cutoff of 400 eV and the PAW files In, P_GW and Pd_sv_GW. The starting structure and the spin came from an earlier search over sites, shapes and spins, in r²SCAN and HSE06 in our DFT code. HSE06 relaxed it at that spin, aiming at forces under 0.05 eV/Å. Each method was then made self-consistent at that one structure and spin, from HSE06's orbitals. To show the one k-point's error, which is probably smaller in the hybrids, PBEsol was also run on a 2×2×2 Monkhorst–Pack mesh. The contact term includes VASP's perturbative term for the core's polarisation at Pd, which VASP finds with a GGA's potential in every method. It leaves out the frozen core's polarisation at In and P. No quadrupole coupling is given for Pd and In, as the field gradient there depends too much on the PAW file or on spin–orbit coupling. No zero-field splitting is given, since this method can't give one for spins on heavier atoms or on separate anions. The calculation is scalar-relativistic, with no spin–orbit coupling, and so has no g shift and no orbital term. It has no vibrations either. Nuclear spins, moments and abundances are from EasySpin's table, after Stone (IAEA INDC(NDS)-0658 and 0650).", "lab_check": "For transition-metal guests' own nuclei, the method missed its check against 28 measured couplings: HSE06's median error in a coupling's size was 39%, with 8 within 30%. DD-PBE0's was 39%, r²SCAN's 51% and PBEsol's 48%. Even the 16 d³ and d⁵ ions of V to Fe, which have little orbital moment, were all too small in size in HSE06, by 30 to 57%. The 5 d⁷ and d⁸ ions of Co, Ni and Cu, whose orbital term is left out, were all too large, by 15 to 216%. For nuclei other than transition-metal guests' own, the method passed its check against 73 measured couplings of 45 centres: HSE06's median error in a coupling's size was 7%, with 65 within 30%. DD-PBE0's was 7%, r²SCAN's 10% and PBEsol's 19%. HSE06's median error in 16 measured quadrupole couplings' sizes was 8%, and 58 of 71 centres had the point group of their source's model. Signs weren't checked, and many of the measured values were read from abstracts or from others' tables. Another 8 measured centres have no finished calculation.", "known_error": "In tests in HSE06 on a few centres, the largest coupling of the atom with the most spin changed by up to 7% in a cell twice as large (5 centres, in SiC, AlN, Si₃N₄ and HfO₂), by up to 3% with a higher cutoff and finer grids (9 centres), and by under 1% when relaxed further (10). In the first two of those tests, weaker couplings changed by up to 11% and 6%. All of those were at the Γ point. For five more centres in smaller cells of InGaZnO₄, In₂O₃ and ZnO, three of them at a mean-value point, the higher cutoff and finer grids changed none by over 4%. In narrower gaps the spin reaches further, and the errors are larger: for Se⁺ in Si, in PBEsol, 512 sites on a mesh changed the nearest Si's coupling by about 20%, and a weaker one by over a factor of two. Each PAW file was tested on a few small radicals or free ions, against all-electron X2C in PySCF in the same functional, with the coupling's operator by our own code. Each isotope below has VASP's error in a for the worst test with s-like spin, and for the worst with pure p or d spin, whose a comes from polarisation alone, where there was such a test. Those errors are percentages of the all-electron HSE06 value, and a positive one lies on the side away from zero. With p or d spin, much of r²SCAN's and PBEsol's difference from HSE06 in a is this error in the core's treatment, so b and the atoms' spins compare the functionals more fairly. The field gradients weren't tested in that way. Quadrupole couplings of B, Zn, Ga, Ge and In may be somewhat off. Searching 47 defects again, with three times the random moves, found a state that was over 0.1 eV lower at 5 of their 154 stable charges (3%), all in oxides.", "definitions": "Couplings are for H = S·A·I, with the state's whole spin S, and include the sign of the isotope's magnetic moment. The isotropic part a is the contact term. The axial part b is half of the dipolar principal value of largest size, so an axial tensor has a + 2b along its axis and a − b across it. At g = 2, 28.0 MHz splits a line by 1 mT. Vzz is the electric field gradient's principal value of largest size, and η is |Vxx − Vyy|/|Vzz|. In the methods other than HSE06, b and Vzz are from the principal values whose axes lie nearest to HSE06's. An atom's spin is the net spin, in electrons, of all the space that is nearer to it than to any other atom, so a vacancy's is shared among its neighbours. The parts by angular momentum are those within its PAW sphere, which misses much of a diffuse orbital and can take in some of a neighbour's. Places are in Å from the defect's middle. They and the axes are in the Cartesian frame of the primitive cell below. A small v is a vacancy.", "notes": ["Another state, with S = 1/2, was relaxed too, and in HSE06 lies 0.10 eV above this one, which is too close to tell which is the ground state.", "Spin lies in the d shell of Pd. Except in high-spin d⁵ and octahedral d³, the missing orbital term can change its couplings by up to a factor of three, or even their sign."], "structure_in_HSE06": {"in_words": "One Pd lies on a 4-fold site of In, with 4 P at 2.40 Å.", "atoms_as_element_x_y_z_spin": ["Pd 0.00 0.00 0.00 0.94", "P -1.38 1.38 -1.38 0.32", "P -1.39 -1.38 1.38 0.32", "P 1.38 1.39 1.38 0.32", "P 1.38 -1.38 -1.39 0.32"]}, "spin_on_all_atoms_by_element": {"HSE06": {"In": 0.3, "P": 1.76, "Pd": 0.94}, "DD-PBE0": {"In": 0.34, "P": 1.8, "Pd": 0.87}, "r²SCAN": {"In": 0.29, "P": 1.82, "Pd": 0.88}, "PBEsol": {"In": 0.39, "P": 1.84, "Pd": 0.77}, "PBEsol on the mesh": {"In": 0.39, "P": 1.84, "Pd": 0.77}}, "isotopes": {"¹⁰⁵Pd": {"I": "5/2", "γ/2π_MHz/T": -1.959, "Q_barn": 0.66, "natural_abundance_percent": 22.33, "tests_on_radicals": {"with pure d spin": {"all_electron_a_in_HSE06_MHz": 134, "VASP's_error_percent": {"HSE06": 2, "r²SCAN": 11, "PBEsol": 0}}}}, "³¹P": {"I": "1/2", "γ/2π_MHz/T": 17.251, "natural_abundance_percent": 100.0, "tests_on_radicals": {"with s-like spin": {"all_electron_a_in_HSE06_MHz": 1159, "VASP's_error_percent": {"HSE06": 2, "r²SCAN": -4, "PBEsol": 3}}, "with pure p spin": {"all_electron_a_in_HSE06_MHz": 131, "VASP's_error_percent": {"HSE06": 14, "r²SCAN": -21, "PBEsol": 31}}, "VASP's_error_in_b_in_HSE06_percent": -1}}, "¹¹⁵In": {"I": "9/2", "γ/2π_MHz/T": 9.386, "Q_barn": 0.77, "natural_abundance_percent": 95.71, "tests_on_radicals": {"with s-like spin": {"all_electron_a_in_HSE06_MHz": 3007, "VASP's_error_percent": {"HSE06": -1, "r²SCAN": 1, "PBEsol": 4}}, "with pure p spin": {"all_electron_a_in_HSE06_MHz": -489, "VASP's_error_percent": {"HSE06": 8, "r²SCAN": 53, "PBEsol": 2}}, "VASP's_error_in_b_in_HSE06_percent": 2}}}, "about_the_shells": "No symmetry was imposed on the runs. The approximate point group has those of the crystal's operations that keep the nearby atoms within 0.07 Å (0.2 Å in a flexible network, if its bonds match), and the main spins and their couplings within 15%, in HSE06 or on a mesh if one was run. Spins and tensors are averaged over it, since the supercell and its k-point often have less symmetry than the defect. Where they split like nuclei by more than that, the group found is too low. A shell is the nuclei of one element that lie about as far from the defect's middle and whose principal values match within about 5% of the largest, by symmetry or by chance. Its values are their mean, and its place, neighbours and axis are those of one of them. Only the defect's own atoms, those with the most spin and the most strongly coupled are given, and none that lies nearly as close to the defect's image in the next cell. The values are for one frozen structure, whose spin can be gathered on fewer atoms than ESR finds. A real centre that hops or tunnels between like distortions shows their average, and one on another of the host's sites may differ.", "approximate_point_group": "Td", "shells": [{"nucleus": "¹⁰⁵Pd", "count": 1, "role": "the defect's own and the one with the most spin in HSE06", "place_Å": "0.00 0.00 0.00", "neighbours": "4 P at 2.40 Å", "spin_on_each_atom": {"HSE06": 0.94, "DD-PBE0": 0.869, "r²SCAN": 0.882, "PBEsol": 0.774, "PBEsol on the mesh": 0.774}, "spin_in_its_sphere_in_HSE06": {"s": -0.004, "p": 0.053, "d": 0.725}, "isotropic_a_MHz": {"HSE06": 43.5, "DD-PBE0": 31.3, "r²SCAN": 39.0, "PBEsol": 16.2, "PBEsol on the mesh": 16.3}, "core's_part_of_a_in_HSE06_MHz": 9.51, "axial_b_MHz": {"HSE06": 0.0, "DD-PBE0": 0.0, "r²SCAN": 0.0, "PBEsol": 0.0, "PBEsol on the mesh": 0.0}, "principal_values_in_HSE06_MHz": [43.5, 43.5, 43.5]}, {"nucleus": "³¹P", "count": 4, "place_Å": "-1.39 -1.38 1.38", "from_the_nearest_atom_with_the_most_spin_Å": 2.4, "neighbours": "1 Pd at 2.40 Å and 3 In at 2.57 Å", "spin_on_each_atom": {"HSE06": 0.317, "DD-PBE0": 0.301, "r²SCAN": 0.304, "PBEsol": 0.274, "PBEsol on the mesh": 0.274}, "spin_in_its_sphere_in_HSE06": {"s": 0.018, "p": 0.154, "d": 0.004}, "isotropic_a_MHz": {"HSE06": 108, "DD-PBE0": 94.0, "r²SCAN": 113, "PBEsol": 89.1, "PBEsol on the mesh": 89.0}, "axial_b_MHz": {"HSE06": 26.8, "DD-PBE0": 24.3, "r²SCAN": 23.7, "PBEsol": 20.3, "PBEsol on the mesh": 20.4}, "principal_values_in_HSE06_MHz": [162, 81.2, 81.2], "axis_of_b_in_HSE06": "-0.58 -0.58 0.58"}, {"nucleus": "³¹P", "count": 12, "place_Å": "4.41 -1.47 -4.42", "from_the_nearest_atom_with_the_most_spin_Å": 6.41, "neighbours": "4 In at 2.56 to 2.57 Å", "spin_on_each_atom": {"HSE06": 0.028, "DD-PBE0": 0.03, "r²SCAN": 0.031, "PBEsol": 0.032, "PBEsol on the mesh": 0.032}, "spin_in_its_sphere_in_HSE06": {"s": 0.002, "p": 0.015}, "isotropic_a_MHz": {"HSE06": 11.0, "DD-PBE0": 11.0, "r²SCAN": 13.7, "PBEsol": 12.6, "PBEsol on the mesh": 12.6}, "axial_b_MHz": {"HSE06": 3.46, "DD-PBE0": 3.64, "r²SCAN": 3.65, "PBEsol": 3.73, "PBEsol on the mesh": 3.73}, "principal_values_in_HSE06_MHz": [17.9, 7.58, 7.41], "axis_of_b_in_HSE06": "-0.66 0.37 0.66"}, {"nucleus": "¹¹⁵In", "count": 12, "place_Å": "2.92 -2.91 -0.01", "from_the_nearest_atom_with_the_most_spin_Å": 4.12, "neighbours": "4 P at 2.56 to 2.57 Å", "spin_on_each_atom": {"HSE06": 0.019, "DD-PBE0": 0.021, "r²SCAN": 0.018, "PBEsol": 0.022, "PBEsol on the mesh": 0.022}, "spin_in_its_sphere_in_HSE06": {"s": 0.002, "p": 0.011, "d": 0.008}, "isotropic_a_MHz": {"HSE06": 9.46, "DD-PBE0": 14.1, "r²SCAN": 13.0, "PBEsol": 21.1, "PBEsol on the mesh": 21.1}, "axial_b_MHz": {"HSE06": 3.16, "DD-PBE0": 3.18, "r²SCAN": 2.94, "PBEsol": 3.07, "PBEsol on the mesh": 3.08}, "principal_values_in_HSE06_MHz": [15.8, 6.69, 5.92], "axis_of_b_in_HSE06": "0.51 -0.51 0.69"}, {"nucleus": "¹¹⁵In", "count": 12, "place_Å": "5.89 -5.89 -0.01", "from_the_nearest_atom_with_the_most_spin_Å": 8.33, "neighbours": "4 P at 2.56 Å", "spin_on_each_atom": {"HSE06": 0.004, "DD-PBE0": 0.004, "r²SCAN": 0.004, "PBEsol": 0.004, "PBEsol on the mesh": 0.004}, "spin_in_its_sphere_in_HSE06": {"p": 0.003, "d": 0.001}, "isotropic_a_MHz": {"HSE06": 3.15, "DD-PBE0": 3.9, "r²SCAN": 3.84, "PBEsol": 5.44, "PBEsol on the mesh": 5.39}, "axial_b_MHz": {"HSE06": 0.62, "DD-PBE0": 0.64, "r²SCAN": 0.64, "PBEsol": 0.66, "PBEsol on the mesh": 0.67}, "principal_values_in_HSE06_MHz": [4.38, 2.57, 2.5], "axis_of_b_in_HSE06": "0.52 -0.52 0.68"}, {"nucleus": "¹¹⁵In", "count": 12, "place_Å": "2.95 -5.90 -2.96", "from_the_nearest_atom_with_the_most_spin_Å": 7.23, "neighbours": "4 P at 2.56 Å", "spin_on_each_atom": {"HSE06": -0.001, "DD-PBE0": 0.0, "r²SCAN": -0.001, "PBEsol": 0.0, "PBEsol on the mesh": 0.0}, "spin_in_its_sphere_in_HSE06": {"p": -0.001}, "isotropic_a_MHz": {"HSE06": -3.46, "DD-PBE0": -3.34, "r²SCAN": -3.89, "PBEsol": -3.33, "PBEsol on the mesh": -3.36}, "axial_b_MHz": {"HSE06": -0.08, "DD-PBE0": -0.08, "r²SCAN": -0.12, "PBEsol": -0.08, "PBEsol on the mesh": -0.08}, "principal_values_in_HSE06_MHz": [-3.61, -3.41, -3.35], "axis_of_b_in_HSE06": "0.71 0.00 0.71"}, {"nucleus": "¹¹⁵In", "count": 12, "place_Å": "5.90 2.96 -2.96", "from_the_nearest_atom_with_the_most_spin_Å": 7.23, "neighbours": "4 P at 2.56 Å", "spin_on_each_atom": {"HSE06": 0.001, "DD-PBE0": 0.001, "r²SCAN": 0.001, "PBEsol": 0.002, "PBEsol on the mesh": 0.002}, "spin_in_its_sphere_in_HSE06": {"p": 0.001}, "isotropic_a_MHz": {"HSE06": 1.54, "DD-PBE0": 1.97, "r²SCAN": 1.8, "PBEsol": 2.72, "PBEsol on the mesh": 2.7}, "axial_b_MHz": {"HSE06": 0.3, "DD-PBE0": 0.38, "r²SCAN": 0.36, "PBEsol": 0.45, "PBEsol on the mesh": 0.45}, "principal_values_in_HSE06_MHz": [2.15, 1.25, 1.23], "axis_of_b_in_HSE06": "-0.56 -0.59 0.59"}, {"nucleus": "¹¹⁵In", "count": 6, "place_Å": "0.00 0.00 5.90", "from_the_nearest_atom_with_the_most_spin_Å": 5.9, "neighbours": "4 P at 2.56 Å", "spin_on_each_atom": {"HSE06": 0.0, "DD-PBE0": 0.0, "r²SCAN": 0.0, "PBEsol": 0.0, "PBEsol on the mesh": 0.0}, "isotropic_a_MHz": {"HSE06": 0.64, "DD-PBE0": 0.47, "r²SCAN": 0.45, "PBEsol": 0.28, "PBEsol on the mesh": 0.25}, "axial_b_MHz": {"HSE06": 0.1, "DD-PBE0": 0.09, "r²SCAN": 0.1, "PBEsol": 0.08, "PBEsol on the mesh": 0.08}, "principal_values_in_HSE06_MHz": [0.84, 0.56, 0.51], "axis_of_b_in_HSE06": "0.00 0.00 1.00"}], "agreement_between_methods": {"about": "Each is against HSE06. The overlap is 1 − Σ|s − s′|/Σ(|s| + |s′|) over all atoms, and is 1 where their spins are the same. The counts and the mean are over the shells above that have a principal value of 5 MHz or more in HSE06, and the mean is of the changes' sizes, in the principal value whose axis lies nearest to that of HSE06's largest.", "DD-PBE0": {"overlap_of_the_atoms'_spins": 0.96, "shells_with_the_same_sign_of_a": "4 of 4", "same_strongest_shell": true, "mean_change_in_the_largest_principal_value_percent": 18}, "r²SCAN": {"overlap_of_the_atoms'_spins": 0.96, "shells_with_the_same_sign_of_a": "4 of 4", "same_strongest_shell": true, "mean_change_in_the_largest_principal_value_percent": 12}, "PBEsol": {"overlap_of_the_atoms'_spins": 0.89, "shells_with_the_same_sign_of_a": "4 of 4", "same_strongest_shell": true, "mean_change_in_the_largest_principal_value_percent": 42}}, "host_crystal": {"space_group": "F-43m", "primitive_cell_Å": ["2.9534 -2.9534 0.0000", "-2.9534 0.0000 -2.9533", "2.9534 2.9534 0.0000"], "supercell_matrix": [[-3, -6, -3], [-3, 0, 3], [-3, 0, -3]], "nearest_image_Å": 17.7}, "run_times": ["a rough start in PBEsol or PBEsol+U, an HSE06 relaxation, and the couplings in HSE06 and then in the three other methods, and in PBEsol on a mesh, in VASP (216 atoms): 47,172 s on 32 vCPUs (AMD EPYC).", "a rough start in PBEsol or PBEsol+U and an HSE06 relaxation of the other state, in VASP (216 atoms): 24,988 s on 32 vCPUs (AMD EPYC)."]}